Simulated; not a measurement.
{"step": "Ir(EtCp)(cod)* → Ir(cyclo[C(CHCH3)CHCHCHCH])(cod)* + H*", "abbreviations": {"EtCp": "ethylcyclopentadienyl, C7H9", "cod": "1,5-cyclooctadiene, C8H12"}, "face": "IrSi(011)", "about": "Part of a network of reactions for the thermal atomic layer deposition of IrSi on itself. The slab was cut from the crystal at rev-vdW-DF2's lattice (a = 5.556, b = 3.295, c = 6.265 Å), and is 7.4 Å thick, with its lowest 50% of atoms held and Si outermost. In rev-vdW-DF2 it had the lowest surface energy, by only 1 to 3%, of 38 endings of 9 low-index faces that aren't polar, each in its smallest cell, at chemical potentials midway between those of the film's equilibria with its two neighbouring solids. In rev-vdW-DF2's tests of this slab with Cl, CO and an adatom, a finer k-mesh than the energies' moved an energy of adsorption by up to 0.03 eV (1.6%), and more held layers by 0.07 eV (4.1%), where the percentages are of those energies' mean size.", "method": "Plane-wave PAW DFT in our DFT code. rev-vdW-DF2 made the structures and vibrations, from starts that learned potentials proposed, and r²SCAN+rVV10, optB88-vdW and RPBE are single points on those structures. optB88-vdW is close kin to rev-vdW-DF2, so their agreement shows little, and RPBE has no dispersion, so it binds large fragments too weakly. A star marks what is adsorbed. Each fragment is alone in its cell on a clean face, where a film that grows is crowded and rough. Energies are electronic, with no zero-point energy unless they say so. The slab is Ir48Si48, with its lowest 48 atoms held, in a cell of 1.57 nm² by 30 Å, with a dipole correction. Its k-mesh is 2×2 shifted for structures and 2×2 shifted for energies, which are extrapolated from a Gaussian smearing of 0.2 eV. Each energy had a search for lower electronic states. rev-vdW-DF2's also tested for a magnet, and the other methods have spin only where it found one. Wavenumbers are with the slab held still, so by the reduced mass the stretch of a bond to one of its atoms is too low, by up to about half where that atom is much the lighter. Reactants and products are each at their lowest found, and apart, from runs that aren't among those timed here. For a metal complex that any cycle doses, a whole silane, H2, O2, O3 and N2O, that is only among the forms in which it lands from the gas. Free molecules and solids were relaxed in rev-vdW-DF2 too, in cells and meshes of their own, and each method has one cutoff for them and the slab. Atoms count as bonded within 1.22 times the sum of their covalent radii plus 0.1 Å, and hollows of different stacking aren't told apart.", "search": "The learned potential PET-MAD began 18 scans and 40 guesses with the bonds half made, and refined the lowest, which it also tried at 24 other places. Another learned potential climbed from 32 copies of the lowest tops. A second search began from a low pose of Ir(EtCp)(cod)* that DFT had relaxed, and DFT also tried pulling that apart. DFT tried 5 of the lowest paths, and a lower one may exist. Moves between sites and conformers are taken to be faster than the step. One calculator jumped between all these structures, which is the likely cause of any warning on its trajectory's energy.", "known_errors": ["Against 15 barriers of small molecules on Ru, Rh, Ir and NiAl, derived from measurements (three are those of functionals that match molecular beams, one of them RPBE), the mean absolute error was 0.41 eV (46% of the mean size) in rev-vdW-DF2, 0.50 (55%) in r²SCAN+rVV10, 0.35 (39%) in optB88-vdW and 0.16 (18%) in RPBE. On average rev-vdW-DF2 put the 7 from the gas 0.56 eV (77%) too low, the 5 splittings on the surface 0.29 eV (31%) too low and the 3 recombinations 0.28 eV (22%) too high. In rev-vdW-DF2, 29 differences between them of over 0.2 eV (0.87 on average) were 58% off, and 86% had the right sign. So rev-vdW-DF2 missed our pass mark (0.2 eV and 25%, with differences under 50% off and 85% right in sign). RPBE met it. Trends between faces are barely tested. No measured case had a halogen, a precursor or a large ligand, or was on Mo or a silicide.", "In all 26 whole reactions that were checked against tabulated enthalpies (of metal halides, carbonyls and RuO₄), all four methods put the way from the gaseous precursor to the film too far uphill, by a mean 1.6 to 1.9 eV a molecule (47% to 57% of the mean size). Their spread doesn't show this error, and how it's shared among the steps is unknown.", "A random 162 steps were searched again on PET-MAD alone, about three times as hard and from another seed. In rev-vdW-DF2 its top was over 0.1 eV lower (about 14% of a typical barrier) in 24, and that much higher in 11. Only 10 of the lower ones were converged saddles that lead to the products, and those were at most 0.5 eV lower.", "As a test of the program alone, VASP made r²SCAN+rVV10 single points on the same structures for 1099 steps of smaller fragments without spin. Its barriers differed from our DFT code's by a mean 0.004 eV (0.6% of their mean size), and by at most 0.03."], "outcome": "The top is a saddle that was converged on DFT's forces, with a negative curvature along its mode. DFT relaxations from its two sides gave the structures before and after it. Those could stop at 0.05 eV/Å, so either may be a shelf and no true minimum.", "top_above_the_reactants_eV": {"rev-vdW-DF2": 1.02, "r²SCAN+rVV10": 1.06, "optB88-vdW": 1.07, "RPBE": 0.35, "range": "0.72 eV, 82% of their mean size (0.05 eV without RPBE)"}, "top_above_the_free_molecule_eV": {"rev-vdW-DF2": -0.37, "r²SCAN+rVV10": -0.59, "optB88-vdW": -0.43, "RPBE": 1.02, "range": "1.61 eV, 267% of their mean size (0.22 eV without RPBE)", "signs": "differ, but only by RPBE's"}, "reaction_energy_eV": {"rev-vdW-DF2": -1.13, "r²SCAN+rVV10": -1.54, "optB88-vdW": -0.88, "RPBE": -0.43, "range": "1.11 eV, 112% of their mean size (0.66 eV without RPBE)", "signs": "agree"}, "rates": {"about": "By transition-state theory, at kT/h over the highest in free energy of the top and the two sides, with no tunnelling, diffusion or count of equivalent paths. Where two fragments meet, a constant is per site, and is to be multiplied by both coverages. The adsorbate's atoms vibrate harmonically on a rigid slab, with imaginary modes and those under 50 cm⁻¹ raised to that, which understates the entropy of what is loosely bound.", "°C": [200, 300, 400], "forward": {"rev-vdW-DF2_zero_point_change_to_the_top_eV": -0.18, "rev-vdW-DF2_prefactor_over_the_top_at_300_°C_per_s": "4.2e+12", "log10_rate_constant_per_s": {"rev-vdW-DF2": [3.6, 5.3, 6.4], "r²SCAN+rVV10": [3.1, 4.8, 6.1], "optB88-vdW": [3.1, 4.8, 6.0], "RPBE": [10.7, 11.1, 11.3], "range": [7.6, 6.3, 5.3], "range_without_RPBE": [0.5, 0.5, 0.4]}}, "backward": {"rev-vdW-DF2_zero_point_change_to_the_top_eV": -0.01, "rev-vdW-DF2_prefactor_over_the_top_at_300_°C_per_s": "1.6e+13", "log10_rate_constant_per_s": {"rev-vdW-DF2": [-9.5, -5.5, -2.7], "r²SCAN+rVV10": [-14.4, -9.6, -6.2], "optB88-vdW": [-7.5, -3.9, -1.3], "RPBE": [4.9, 6.4, 7.4], "range": [19.3, 16.0, 13.6], "range_without_RPBE": [6.9, 5.7, 4.9]}}, "from_the_gas": {"about": "Of an ideal gas that is trapped at every collision, and then either leaves or takes this step, on 15 sites a nm².", "collisions_per_site_and_s_at_10_Pa": [4100.0, 3700.0, 3400.0], "log10_chance_per_collision": {"rev-vdW-DF2": [-1.1, -1.9, -2.3], "r²SCAN+rVV10": [0.0, -0.2, -0.8], "optB88-vdW": [-0.5, -1.3, -1.8], "RPBE": [-15.8, -14.0, -12.7], "range": [15.8, 13.8, 11.9], "range_without_RPBE": [1.1, 1.7, 1.5]}}}, "in_rev-vdW-DF2": {"apart": {"Ir(EtCp)(cod)*": "Ir to 1 Si", "Ir(cyclo[C(CHCH3)CHCHCHCH])(cod)*": "Ir to 2 Ir and 2 Si; C to 1 Si; C to 1 Ir", "H*": "H to 1 Ir"}, "along_the_path": {"before": {"eV_against_the_top_on_the_structures_mesh": -0.61, "parting_C6–H8_Å": 1.11, "bonded": "C to 1 Si"}, "top": {"eV_against_the_top_on_the_structures_mesh": 0.0, "parting_C6–H8_Å": 1.8, "bonded": "H to 1 Ir; C to 1 Si"}, "after": {"eV_against_the_top_on_the_structures_mesh": 0.0, "parting_C6–H8_Å": 2.04, "bonded": "H to 1 Ir; C to 1 Si"}}, "at_the_top": {"bonds_to_the_slab_Å": {"H8–Ir(s)": [1.66], "C16–Si(s)": [2.0]}, "own_bonds_Å": {"C2–C6": 1.49, "Ir1–C9": 2.42, "C6–C9": 1.39, "Ir1–C10": 2.2, "C9–C10": 1.46, "Ir1–C12": 2.19, "C10–C12": 1.44, "Ir1–C14": 2.17, "C12–C14": 1.44, "C9–C16": 1.51, "C14–C16": 1.51, "Ir1–C18": 2.14, "Ir1–C20": 2.15, "C18–C20": 1.43, "C20–C22": 1.52, "C22–C25": 1.54, "Ir1–C28": 2.15, "C25–C28": 1.52, "Ir1–C30": 2.12, "C28–C30": 1.43, "C30–C32": 1.51, "C18–C35": 1.52, "C32–C35": 1.54}, "bader_charge_e": -0.36, "bader_charges_e": {"Ir1": 0.51, "C2": 0.03, "C6": -0.03, "C9": -0.06, "C10": -0.12, "C12": -0.09, "C14": -0.13, "C16": -0.51, "C18": -0.07, "C20": -0.1, "C22": 0.06, "C25": 0.05, "C28": -0.11, "C30": -0.07, "C32": 0.06, "C35": 0.05}, "work_function_eV": {"clean": 4.95, "with_it": 4.23}, "d_band_centre_of_the_bonded_atoms_when_clean_eV": -2.08, "largest_move_of_a_slab_atom_Å": 0.24, "wavenumbers_cm-1": "70i 19 27 43 47 64 71 81 136 152 158 164 177 213 224 251 257 312 348 369 381 409 423 471 473 492 509 537 576 599 625 643 676 691 744 768 776 788 803 810 821 825 838 845 856 865 877 887 934 950 953 962 973 986 989 995 1014 1026 1035 1059 1065 1071 1139 1154 1160 1166 1191 1194 1211 1217 1229 1280 1284 1309 1312 1317 1332 1342 1344 1351 1367 1410 1414 1420 1424 1433 1437 1442 1458 1466 1595 2894 2901 2906 2944 2947 2954 2954 2958 2976 2979 2988 3002 3003 3004 3017 3022 3038 3086 3113 3125", "structure_Å": "Ir1 0.00 0.00 4.58; C2 3.18 2.18 3.00; H3 3.35 2.44 4.06; H4 3.64 1.19 2.83; H5 3.74 2.92 2.40; C6 1.73 2.20 2.66; H7 1.24 3.18 2.68; H8 1.66 2.30 0.87; C9 0.90 1.10 2.61; C10 1.24 -0.31 2.79; H11 2.26 -0.71 2.83; C12 0.04 -1.09 2.68; H13 -0.01 -2.18 2.64; C14 -1.06 -0.18 2.69; H15 -2.10 -0.48 2.60; C16 -0.55 1.16 2.21; H17 -1.09 2.05 2.59; C18 1.27 -0.85 6.08; H19 2.09 -1.38 5.59; C20 1.36 0.58 6.13; H21 2.27 1.02 5.69; C22 0.70 1.45 7.18; H23 1.24 1.39 8.14; H24 0.78 2.49 6.84; C25 -0.79 1.10 7.37; H26 -0.92 0.37 8.19; H27 -1.34 2.00 7.69; C28 -1.42 0.56 6.09; H29 -2.18 1.21 5.64; C30 -1.52 -0.83 5.80; H31 -2.37 -1.15 5.18; C32 -0.96 -1.93 6.68; H33 -1.00 -2.87 6.11; H34 -1.61 -2.08 7.57; C35 0.50 -1.66 7.12; H36 0.52 -1.14 8.09; H37 1.01 -2.62 7.28; Ir(s) 1.34 2.45 -0.76; Si(s) -0.64 1.27 0.22"}}, "notes": ["Ir(EtCp)(cod)* is taken as it lands from the gas, with no full bond from its Ir to the slab. A form with one may be much lower, and may be the one in which it lands on another face.", "In RPBE the reactant lies above the free molecule at this structure, so that method's rates here mean little."], "run_times": ["a search for a fragment's poses with the learned potential PET-MAD (133 atoms): 1,322 s on 16 vCPUs (AMD EPYC).", "a search for a step's saddles with the learned potential PET-MAD, 2 runs (133 atoms): 1,056 to 1,364 s each on 16 vCPUs (Intel Xeon).", "rev-vdW-DF2 search for a saddle and its ends in our DFT code, with the learned potential PET-MAD choosing the steps, 4 runs (133 atoms): 403 to 9,805 s each on 16 vCPUs (AMD EPYC).", "rev-vdW-DF2 relaxation of a slab in our DFT code (96 atoms): 55 s on 16 vCPUs (AMD EPYC).", "rev-vdW-DF2 single point on a slab in our DFT code, with a search for lower electronic states, 3 runs (96 to 133 atoms): 144 to 702 s each on 16 vCPUs (AMD EPYC, Intel Xeon).", "r²SCAN+rVV10 single point on a slab in our DFT code, with a search for lower electronic states, 2 runs (96 to 133 atoms): 170 to 212 s each on 16 vCPUs (AMD EPYC, Intel Xeon).", "optB88-vdW single point on a slab in our DFT code, with a search for lower electronic states, 2 runs (96 to 133 atoms): 44 to 55 s each on 16 vCPUs (AMD EPYC).", "RPBE single point on a slab in our DFT code, with a search for lower electronic states, 2 runs (96 to 133 atoms): 27 to 93 s each on 16 vCPUs (AMD EPYC, Intel Xeon).", "searches for saddles and their ends with a learned potential, and not DFT (133 atoms): 31 s on one shared H100.", "rev-vdW-DF2 force constants of an adsorbate by finite differences in our DFT code, 7 runs (133 atoms): 900 to 1,906 s each on 16 vCPUs (AMD EPYC, Intel Xeon)."]}